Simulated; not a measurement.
{"formula": "BiIrS", "space_group": "P2_13", "property": "Bader charges", "method": {"name": "r²SCAN, with Bader's analysis of the density", "program": "our DFT code", "known_error": "In our tests on over 100 crystals, our DFT code's and VASP's mean charges of an element differed by 0.01 e in the median, and by about 0.3 e at most, in perchlorates, where our DFT code's match a calculation with all the electrons."}, "notes": ["A Bader charge is not an oxidation state: in a salt it's usually smaller, and in an alloy it also counts how the atoms share the space.", "Our own script averages the atoms' charges, and gives any maximum of the density on a bond between two like atoms of a non-metal or metalloid to those atoms.", "The values leave out spin–orbit coupling.", "The remaining notes are on the crystal's structure and ground state.", "Without spin–orbit coupling, the gap in r²SCAN of a compound of Pb, Bi or Po can be far wider than the real one, as it is in PbTe and Bi₂Te₃.", "With spin–orbit coupling a gap in r²SCAN is usually too narrow, so it needn't be nearer the real one than the gap without."], "values": {"mean_charges_e": {"Bi": 0.78, "Ir": -0.17, "S": -0.61}, "mean_basin_volumes_Å3": {"Bi": 21.5, "Ir": 19.3, "S": 18.4}}, "structure": {"cell": {"a": 6.185}, "sites": [["Bi", "4a", 0.3713, 0.3713, 0.3713], ["Ir", "4a", 0.0217, 0.0217, 0.0217], ["S", "4a", 0.6176, 0.6176, 0.6176]], "relaxed_in": "r²SCAN", "starting_structure": "a calculated one from the Materials Project"}, "ground_state": {"method": "r²SCAN", "program": "our DFT code", "energy_above_hull_meV_per_atom": 0, "magnetic_order": "none"}, "run_times": {"this_property": ["Our DFT code, r²SCAN single point with Bader charges (12 atoms, 250 k-points): 26 s on 4 vCPUs (AMD EPYC)."]}}